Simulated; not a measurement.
{"formula": "BeSe", "space_group": "P-3m1", "property": "Bader charges", "method": {"name": "r²SCAN+rVV10, with Bader's analysis of the density", "program": "our DFT code", "known_error": "In our tests on over 100 crystals, our DFT code's and VASP's mean charges of an element differed by 0.01 e in the median, and by about 0.3 e at most, in perchlorates, where our DFT code's match a calculation with all the electrons."}, "notes": ["A Bader charge is not an oxidation state: in a salt it's usually smaller, and in an alloy it also counts how the atoms share the space.", "Our own script averages the atoms' charges, and gives any maximum of the density on a bond between two like atoms of a non-metal or metalloid to those atoms.", "The remaining notes are on the crystal's structure and ground state.", "The gap in r²SCAN+rVV10 is typically 20 to 30% too narrow, by our tests."], "structure": {"cell": {"a": 3.644, "c": 6.414}, "sites": [["Be", "2d", "1/3", "2/3", 0.124], ["Se", "2d", "1/3", "2/3", 0.7634]], "relaxed_in": "r²SCAN+rVV10", "starting_structure": "a calculated one from the Alexandria database"}, "values": {"mean_charges_e": {"Be": 1.64, "Se": -1.64}, "mean_basin_volumes_Å3": {"Be": 2.2, "Se": 34.6}}, "ground_state": {"method": "r²SCAN+rVV10", "program": "our DFT code", "energy_above_hull_meV_per_atom": 110, "magnetic_order": "none"}, "notes_on_the_results": {"notes": ["The remaining notes are on the crystal's structure and ground state.", "The crystal's relaxation began in space group C2/m with 4 atoms in the primitive cell, and ended within 0.03 Å of the higher symmetry of space group P-3m1.", "The crystal lies 110 meV per atom above another structure of this formula, one from the Materials Project in space group F-43m."]}, "run_times": {"this_property": ["Our DFT code, r²SCAN+rVV10 single point with Bader charges (4 atoms, 500 k-points): 9 s on 4 vCPUs (AMD EPYC)."]}}